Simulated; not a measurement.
{"formula": "Cs4SrCa3Br12", "space_group": "Im-3m", "property": "refractive index and optical absorption", "method": {"name": "r²SCAN+rVV10 by independent particles, moved to HSE06's gap, without excitons, local fields, phonons or spin–orbit coupling", "program": "dft", "known_error": "In our tests on 54 crystals with direct gaps over 1.2 eV, it missed the refractive index measured below the gap by 3% on average, while Abbe numbers were about a quarter too high, and absorption near the edge was often only half the measured."}, "notes": ["The onsets rest on HSE06's gap, which is too narrow in such halides, and leave out excitons, which lower a real edge and so take back part of that error. In our tests on five, that gap lay from 1.5 eV under the measured edge of absorption to 0.3 above it.", "The remaining notes are on the crystal's structure and ground state.", "The gap of a halide in r²SCAN+rVV10 is typically 25 to 35% too narrow, by our tests."], "caution": "Some of these results are doubtful; see the notes after them.", "values": {"refractive_index_at_long_wavelengths": 1.72, "electronic_permittivity": 2.96, "refractive_index_at_589_nm": 1.75, "abbe_number": 35, "onset_of_direct_absorption_at_1_per_μm_eV": 5.89, "onset_above_band_gap_eV": 0.27, "onset_of_direct_absorption_at_10_per_μm_eV": 6.31, "direct_absorption_at_589_nm_per_μm": 0, "efficiency_of_an_ideal_solar_cell_0.5_μm_thick_by_direct_absorption_percent": 0.0}, "structure": {"cell": {"a": 11.441}, "sites": [["Cs", "8c", 0.25, 0.25, 0.25], ["Sr", "2a", 0, 0, 0], ["Ca", "6b", 0, 0.5, 0.5], ["Br", "12d", 0.25, 0, 0.5], ["Br", "12e", 0.2559, 0, 0]], "relaxed_in": "r²SCAN+rVV10", "starting_structure": "a calculated one from the Alexandria database"}, "ground_state": {"method": "r²SCAN+rVV10", "program": "dft", "energy_above_hull_meV_per_atom": 15, "magnetic_order": "none"}, "notes_on_the_results": {"notes": ["Every transition is moved up by 0.55 eV, which makes the least direct gap 5.64 eV, as in HSE06. That is also its band gap, to within 0.02 eV. The calculated cell is nearly 4 copies of a smaller one, whose bands it folds together, so the least direct gap here may be an indirect gap of that smaller cell.", "The transition across r²SCAN+rVV10's least direct gap, at Γ in this cell's folded zone, is forbidden or nearly so: its Kane energy 2|p|²/m is under 0.01 eV. The first transition at that point whose mean Kane energy is 1 eV or more lies 0.23 eV higher.", "Up to 13 eV, the mean ε₂, smoothed by 0.1 eV, has peaks of 5.4 at 7.3 eV and 4.5 at 9.2 eV.", "Spin–orbit coupling, which is left out, narrows the band gap by 0.09 eV, and may move the onsets by as much."]}, "run_times": {"this_property": ["HSE06 single point with band energies (20 atoms, 2×2×2 k-mesh, bands at 1 k-point): 18 s on 16 vCPUs (Intel Xeon).", "r²SCAN+rVV10 single point with independent-particle optics (20 atoms, 3×3×3 k-mesh, 226 bands, k·p interpolation between the k-points): 2.7 min on 4 vCPUs (Intel Xeon).", "r²SCAN+rVV10 single point with independent-particle optics (20 atoms, 3×3×3 k-mesh, 1 k-point for the optics, 87 empty bands): 48 s on 4 vCPUs (Intel Xeon).", "Together these used 19 vCPU-minutes."]}}